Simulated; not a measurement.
{"formula": "EuRu4P12", "space_group": "Im-3", "property": "Mössbauer parameters", "of": {"nucleus": "99Ru"}, "method": {"name": "r²SCAN", "program": "dft", "known_error": "In our tests its isomer shifts missed 11 measured ones by 0.06 mm/s on average, of a range of 1.9."}, "notes": ["The parameters are for atoms at rest. Velocities are for the γ ray of 89.4 keV. The coupling is eQVzz, for the excited level's tabulated quadrupole moment Q of +231 mb (Stone, IAEA, INDC(NDS)-0833, 2021).", "The hyperfine field rests on the calculated magnetic order, leaves out its orbital and dipolar parts, which can be as large, and isn't given as a value. In our tests on two oxides, with parallel spins, it was 0.9 and 2.9 times the measured one.", "The isomer shift is against Ru metal, from the density at the nucleus by a straight line that is fitted to the measured shifts of 11 sites. Four of those are complex ions, which we calculated in salts of our own choice. We haven't compared this nucleus's calculated couplings with measured ones.", "Spin–orbit coupling is left out, which can move the gradients at and beside Eu. In our tests it moved some heavy elements' by next to nothing, and Bi's in Bi₂Se₃ by over half.", "The gradients are those of the magnetic state, whose order, uneven filling of the orbitals or slight distortion can give a site a gradient or an asymmetry that the structure's symmetry forbids.", "The remaining notes are on the crystal's structure and ground state.", "r²SCAN puts Eu's filled 4f levels too high, which narrows the gap of a compound of divalent Eu or closes it, and its volume can be 5% too small.", "r²SCAN can choose the wrong magnetic order in a metal."], "values": {"sites": {"Ru": {"isomer_shift_mm_per_s": -0.22, "quadrupole_coupling_mm_per_s": 0.67, "Vzz_1e21_V_per_m2": 8.66, "asymmetry": 0, "Vzz_axis": "along ⟨111⟩", "contact_hyperfine_field_T": null}}}, "structure": {"cell": {"a": 8.068}, "sites": [["Eu", "2a", 0, 0, 0], ["Ru", "8c", 0.25, 0.25, 0.25], ["P", "24g", 0, 0.1432, 0.3587]], "relaxed_in": "r²SCAN", "starting_structure": "a calculated one from the Materials Project"}, "ground_state": {"method": "r²SCAN", "program": "dft", "energy_above_hull_meV_per_atom": 0, "magnetic_order": "ferromagnetic"}, "notes_on_the_results": {"notes": ["At Ru the calculation gives a contact hyperfine field of −1.3 T, counted as positive along the crystal's net spin moment.", "By Löwdin's projections, Ru's d orbitals hold 7.48 electrons, and dxy + dx²−y² − (dxz + dyz)/2 − dz² is −0.05, with z along the axis of Vzz. These counts move charge from anions to cations, so they compare only between sites with like neighbours, and to about 0.03 electron. A positive imbalance makes Vzz more positive, but uneven p orbitals, which aren't counted, often outweigh it."]}, "run_times": {"this_property": ["r²SCAN single point with electric field gradients, 2 runs (17 atoms, spin-polarised): 12 s (7×7×7 k-mesh) and 23 s (9×9×9 k-mesh) on 16 vCPUs (AMD EPYC).", "r²SCAN single point (17 atoms, 8×8×8 k-mesh, spin-polarised): 28 s on 16 vCPUs (AMD EPYC).", "Together these used 17 vCPU-minutes."]}}